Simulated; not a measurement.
{"formula": "Pd3Ag3Au2", "space_group": "Immm", "property": "Bader charges", "method": {"name": "r²SCAN, with Bader's analysis of the density", "program": "our DFT code", "known_error": "In our tests on over 100 crystals, our DFT code's and VASP's mean charges of an element differed by 0.01 e in the median, and by about 0.3 e at most, in perchlorates, where our DFT code's match a calculation with all the electrons."}, "notes": ["Sites are numbered by element in the order of the structure's list, and are given only where an element's atoms differ by 0.05 e or more.", "A Bader charge is not an oxidation state: in a salt it's usually smaller, and in an alloy it also counts how the atoms share the space.", "Our own script averages the atoms' charges, and gives any maximum of the density on a bond between two like atoms of a non-metal or metalloid to those atoms.", "Electrons between the atoms, as in an electride, count as an atom's unless the density has a maximum there.", "The values leave out spin–orbit coupling."], "caution": "The crystal's structure or ground state is in some doubt; see the notes after the results.", "values": {"mean_charges_e": {"Pd": -0.09, "Ag": 0.17, "Au": -0.12}, "charges_of_unlike_sites_e": {"Pd1": -0.14, "Pd2": -0.06, "Ag1": 0.12, "Ag2": 0.2}, "mean_basin_volumes_Å3": {"Pd": 16.3, "Ag": 15.5, "Au": 17.8}}, "structure": {"cell": {"a": 3.986, "b": 4.088, "c": 16.072}, "sites": [["Pd", "2a", 0, 0, 0], ["Pd", "4j", 0.5, 0, 0.3755], ["Ag", "2c", 0.5, 0.5, 0], ["Ag", "4j", 0.5, 0, 0.1223], ["Au", "4i", 0, 0, 0.2501]], "relaxed_in": "r²SCAN", "starting_structure": "a calculated one from the Alexandria database"}, "ground_state": {"method": "r²SCAN", "program": "our DFT code", "energy_above_hull_meV_per_atom": 16, "magnetic_order": "none"}, "notes_on_the_results": {"notes": ["The remaining notes are on the crystal's structure and ground state.", "The crystal lies 16 meV per atom above another structure of this formula, one from Alexandria in space group Pmmm."]}, "run_times": {"this_property": ["Our DFT code, r²SCAN single point with Bader charges (8 atoms, 720 k-points): 53 s on 4 vCPUs (Intel Xeon)."]}}